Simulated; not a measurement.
{"formula": "Sr2SeBr2F", "space_group": "Ibam", "property": "electric field gradients and quadrupole couplings", "method": {"name": "r²SCAN+rVV10", "program": "dft", "known_error": "In our tests on 74 crystals, none a known magnet or with a U, 83 quadrupole couplings lay typically 10% from the measured ones, but small ones can be far off, and in four salts with nearly degenerate d orbitals Fe's Mössbauer splittings were mostly 1.6 to 3 times too large."}, "notes": ["The gradients are for atoms at rest. Vzz is the tensor's principal value of largest size. A coupling is the size of eQVzz/h, for the isotope's tabulated quadrupole moment Q (Stone, IAEA, INDC(NDS)-0833, 2021).", "The gradients are those of the magnetic state, whose order, uneven filling of the orbitals or slight distortion can give a site a gradient or an asymmetry that the structure's symmetry forbids. Where it makes a site's atoms differ, the largest is given. An NQR line leaves out the hyperfine field of that order, which would split it.", "The remaining notes are on the crystal's structure and ground state.", "Without a U, r²SCAN+rVV10 can turn an insulating oxide or halide with moments into a metal.", "r²SCAN+rVV10 can give a metal moments that are too large, or that the real one lacks, and can choose the wrong order."], "caution": "Some of these results are doubtful; see the notes after them.", "values": {"sites": {"Sr": {"Vzz_1e21_V_per_m2": 2.26, "asymmetry": 0.16, "isotope": "87Sr", "quadrupole_coupling_size_MHz": 16.7, "highest_NQR_line_MHz": 2.77}, "Se": {"Vzz_1e21_V_per_m2": 54.6, "asymmetry": 0.1}, "Br": {"Vzz_1e21_V_per_m2": -3.75, "asymmetry": 0.71, "Vzz_axis": "at 52° to its shortest bond (to Sr)", "isotope": "79Br", "quadrupole_coupling_size_MHz": 28.0, "highest_NQR_line_MHz": 15.1}, "F": {"Vzz_1e21_V_per_m2": -1.36, "asymmetry": 0.81}}}, "structure": {"cell": {"a": 7.809, "b": 14.389, "c": 5.67}, "sites": [["Sr", "8j", 0.1875, 0.3968, 0], ["Se", "4a", 0, 0, 0.25], ["Br", "8j", 0.1689, 0.6902, 0], ["F", "4b", 0.5, 0, 0.25]], "relaxed_in": "r²SCAN+rVV10", "starting_structure": "a calculated one from the Alexandria database"}, "ground_state": {"method": "r²SCAN+rVV10", "program": "dft", "energy_above_hull_meV_per_atom": 70, "magnetic_order": "ferromagnetic", "kind_of_order_is_decided_in_this_method": false}, "notes_on_the_results": {"notes": ["By Löwdin's projections, Br's p orbital along the axis of Vzz holds 1.83 electrons, and the two across it 1.79 each on average. These counts move charge from anions to cations, so they compare only between sites with like neighbours, and to about 0.03 electron. In our tests an imbalance of under 0.2 electron followed the gradient poorly.", "At Sr, Se and F, a coarser mesh of k-points may change the gradient by up to a quarter, or by 0.04 × 10²¹ V/m² where it is small.", "Where the asymmetry is near 1, Vzz's sign and axis say little.", "The remaining notes are on the crystal's structure and ground state.", "The magnetic order is undecided, since no order with opposed spins was tried."]}, "run_times": {"this_property": ["r²SCAN+rVV10 single point with electric field gradients, 2 runs (12 atoms, spin-polarised): 45 s (300 k-points) and 1.7 min (648 k-points) on 16 vCPUs (Intel Xeon).", "r²SCAN+rVV10 single point (12 atoms, 300 k-points, spin-polarised): 45 s on 16 vCPUs (Intel Xeon).", "Together these used 51 vCPU-minutes."]}}